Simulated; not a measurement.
{"formula": "LiSrAlF6", "space_group": "P-31c", "property": "the elastic constants, and the bulk, shear and Young's moduli, in HSE06+D3", "method": {"name": "small strains in HSE06, starting from the crystal as relaxed in HSE06+D3", "program": "dft", "run_in": "HSE06+D3", "as_run": ["The DFT code strained the relaxed crystal in HSE06+D3. Its stresses are corrected for a coarse k-mesh by runs of r²SCAN+rVV10."], "in_general": "The crystal is relaxed in HSE06, with D3 dispersion if its ground state is in HSE06+D3 or has layers, chains or molecules, and strained slightly along each independent direction, in its magnetic order. Each cell's atoms are relaxed on a coarse k-mesh, and r²SCAN's change of stress on a fine one corrects for that, except in magnetic, correlated or nearly gapless insulators. The moduli are Hill's means at 0 K. The DFT code relaxes the crystal and each strained cell's atoms, and gives the stresses. Our own scripts combine them and fit the constants."}, "notes": ["The DFT code strained the relaxed crystal in HSE06+D3. Its stresses are corrected for a coarse k-mesh by runs of r²SCAN+rVV10."], "structure": {"cell": {"a": 5.043, "c": 10.205}, "sites": [["Li", "2c", "1/3", "2/3", 0.25], ["Sr", "2b", 0, 0, 0], ["Al", "2d", "2/3", "1/3", 0.25], ["F", "12i", 0.0287, 0.3864, 0.6485]], "relaxed_in": "HSE06+D3", "starting_structure": "a calculated one from the Materials Project"}, "values": {"bulk_modulus_in_HSE06+D3_in_GPa": 67, "shear_modulus_in_HSE06+D3_in_GPa": 33, "Young's_modulus_in_HSE06+D3_in_GPa": 85}, "notes_on_the_results": {"notes": ["Elastic constants in GPa (atoms relaxed under strains of about 1%, x along a and y in the plane of a and b): C₁₁ = 109, C₁₂ = 41.6, C₁₃ = 49.4, C₃₃ = 107, C₄₄ = 47.3, C₁₅ = 21.2.", "A polycrystal, by Hill's mean: bulk modulus 67.4 GPa, shear modulus 33.1 GPa, Young's modulus 85.3 GPa, Poisson's ratio 0.29.", "Held at HSE06+D3's lattice and not its own, and with its atoms relaxed, r²SCAN+rVV10 gives a bulk modulus of 68.8 GPa and a shear modulus of 32.4 GPa."]}, "run_times": {"this_calculation": ["r²SCAN+rVV10 relaxation in a fixed cell for the elastic constants, 5 runs (18 atoms, 108 k-points): from 9 s to 20 s (both of those: 4 steps) on 16 vCPUs, summing to 77 s.", "HSE06+D3 relaxation in a fixed cell for the elastic constants, 4 runs (18 atoms, 18 k-points): from 10 s (2 steps) to 23 s (3 steps) on 16 vCPUs (Intel Xeon), summing to 72 s.", "r²SCAN+rVV10 single point for the elastic constants, 4 runs (18 atoms, 18 k-points): 12 s each on 4 vCPUs (Intel Xeon), summing to 48 s.", "r²SCAN+rVV10 single point for the elastic constants, 4 runs (18 atoms, 108 k-points): 4 to 5 s each on 16 vCPUs, summing to 19 s.", "Together these used 48 vCPU-minutes."]}}